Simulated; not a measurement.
{"property": "hyperfine couplings of a paramagnetic defect, as ESR and ENDOR would see them", "host": "zinc-blende GaAs", "formula": "GaAs", "defect": "Se on a site of As next to a vacancy of Ga", "symbol": "Se_As–v_Ga", "charge": -1, "spin_S": "1/2", "method": "Every coupling is calculated by DFT, and not measured, in the plane-wave PAW program VASP 6.6.1 (a patched build), with the tensors as in Szász, Hornos, Marsman and Gali (Phys. Rev. B 88, 075202). Each is under its method's name: the screened hybrid HSE06; DD-PBE0, an unscreened hybrid with a share of 1/ε∞ = 0.086 of exact exchange (with ε∞ from r²SCAN in our DFT code); the meta-GGA r²SCAN; or the GGA PBEsol. With less exact exchange a trapped carrier tends to spread further. The cell has 216 sites, on r²SCAN's lattice from our DFT code, with one mean-value k-point, a cutoff of 280 eV and the PAW files As_GW, Ga_GW and Se_GW. The starting structure and the spin came from an earlier search over sites, shapes and spins, in r²SCAN and HSE06 in our DFT code. That state was first relaxed more tightly in HSE06 in that program. HSE06 relaxed it at that spin, aiming at forces under 0.05 eV/Å. Each method was then made self-consistent at that one structure and spin, from HSE06's orbitals. To show the one k-point's error, which is probably smaller in the hybrids, PBEsol was also run on a 2×2×2 Monkhorst–Pack mesh. It leaves out the frozen core's polarisation at As, Ga and Se. No quadrupole coupling is given for Ga, as the field gradient there depends too much on the PAW file or on spin–orbit coupling. The calculation is scalar-relativistic, with no spin–orbit coupling, and so has no g shift and no orbital term. It has no vibrations either. Nuclear spins, moments and abundances are from EasySpin's table, after Stone (IAEA INDC(NDS)-0658 and 0650).", "lab_check": "For nuclei other than transition-metal guests' own, the method passed its check against 73 measured couplings of 45 centres: HSE06's median error in a coupling's size was 7%, with 65 within 30%. DD-PBE0's was 7%, r²SCAN's 10% and PBEsol's 19%. HSE06's median error in 16 measured quadrupole couplings' sizes was 8%, and 58 of 71 centres had the point group of their source's model. Signs weren't checked, and many of the measured values were read from abstracts or from others' tables. Another 8 measured centres have no finished calculation.", "known_error": "In tests in HSE06 on a few centres, the largest coupling of the atom with the most spin changed by up to 7% in a cell twice as large (5 centres, in SiC, AlN, Si₃N₄ and HfO₂), by up to 3% with a higher cutoff and finer grids (9 centres), and by under 1% when relaxed further (10). In the first two of those tests, weaker couplings changed by up to 11% and 6%. All of those were at the Γ point. For five more centres in smaller cells of InGaZnO₄, In₂O₃ and ZnO, three of them at a mean-value point, the higher cutoff and finer grids changed none by over 4%. In narrower gaps the spin reaches further, and the errors are larger: for Se⁺ in Si, in PBEsol, 512 sites on a mesh changed the nearest Si's coupling by about 20%, and a weaker one by over a factor of two. Each PAW file was tested on a few small radicals or free ions, against all-electron X2C in PySCF in the same functional, with the coupling's operator by our own code. Each isotope below has VASP's error in a for the worst test with s-like spin, and for the worst with pure p or d spin, whose a comes from polarisation alone, where there was such a test. Those errors are percentages of the all-electron HSE06 value, and a positive one lies on the side away from zero. With p or d spin, much of r²SCAN's and PBEsol's difference from HSE06 in a is this error in the core's treatment, so b and the atoms' spins compare the functionals more fairly. The field gradients weren't tested in that way. Quadrupole couplings of B, Zn, Ga, Ge and In may be somewhat off. Searching 61 defects again, with three times the random moves, found a lower state at 7 of their 183 stable charges (4%).", "definitions": "Couplings are for H = S·A·I, with the state's whole spin S, and include the sign of the isotope's magnetic moment. The isotropic part a is the contact term. The axial part b is half of the dipolar principal value of largest size, so an axial tensor has a + 2b along its axis and a − b across it. At g = 2, 28.0 MHz splits a line by 1 mT. Vzz is the electric field gradient's principal value of largest size, and η is |Vxx − Vyy|/|Vzz|. In the methods other than HSE06, b and Vzz are from the principal values whose axes lie nearest to HSE06's. An atom's spin is the net spin, in electrons, of all the space that is nearer to it than to any other atom, so a vacancy's is shared among its neighbours. The parts by angular momentum are those within its PAW sphere, which misses much of a diffuse orbital and can take in some of a neighbour's. Places are in Å from the defect's middle. They and the axes are in the Cartesian frame of the primitive cell below. A small v is a vacancy.", "notes": ["In PBEsol on the mesh a level is partly filled, or a filled one lies above an empty one, so there the state isn't a gapped ground state at this spin.", "The energy changes little in HSE06 as the spin is shared otherwise among its atoms, so a real centre may share it otherwise, or show an average."], "structure_in_HSE06": {"in_words": "One Se lies on a 4-fold site of As, with 3 Ga at 2.47 to 2.48 Å. A 4-fold site of Ga is empty, 2.40 Å from the Se.", "atoms_as_element_x_y_z_spin": ["Se 0.69 0.69 0.70 0.01", "As -1.98 0.54 -1.92 0.04", "As 0.53 -1.98 -1.92 0.04", "As -2.11 -2.12 0.68 0.55", "Ga 2.17 -0.67 2.14 0.00", "Ga -0.67 2.17 2.14 0.00", "Ga 2.15 2.15 -0.68 0.00"]}, "spin_on_all_atoms_by_element": {"HSE06": {"As": 0.87, "Ga": 0.12, "Se": 0.01}, "DD-PBE0": {"As": 0.85, "Ga": 0.14, "Se": 0.01}, "r²SCAN": {"As": 0.87, "Ga": 0.12, "Se": 0.01}, "PBEsol": {"As": 0.83, "Ga": 0.16, "Se": 0.01}, "PBEsol on the mesh": {"As": 0.83, "Ga": 0.17, "Se": 0.01}}, "isotopes": {"⁷⁷Se": {"I": "1/2", "γ/2π_MHz/T": 8.157, "natural_abundance_percent": 7.63, "tests_on_radicals": {"with s-like spin": {"all_electron_a_in_HSE06_MHz": 1098, "VASP's_error_percent": {"HSE06": 2, "r²SCAN": -3, "PBEsol": 5}}, "with pure p spin": {"all_electron_a_in_HSE06_MHz": -26.3, "VASP's_error_percent": {"HSE06": 36, "r²SCAN": 220, "PBEsol": -86}}, "VASP's_error_in_b_in_HSE06_percent": 2}}, "⁷⁵As": {"I": "3/2", "γ/2π_MHz/T": 7.315, "Q_barn": 0.314, "natural_abundance_percent": 100.0, "tests_on_radicals": {"with s-like spin": {"all_electron_a_in_HSE06_MHz": 1127, "VASP's_error_percent": {"HSE06": 2, "r²SCAN": -3, "PBEsol": 3}}, "with pure p spin": {"all_electron_a_in_HSE06_MHz": -25.0, "VASP's_error_percent": {"HSE06": 43, "r²SCAN": 218, "PBEsol": -30}}, "VASP's_error_in_b_in_HSE06_percent": 1}}, "⁶⁹Ga": {"I": "3/2", "γ/2π_MHz/T": 10.248, "Q_barn": 0.171, "natural_abundance_percent": 60.108, "tests_on_radicals": {"with s-like spin": {"all_electron_a_in_HSE06_MHz": 1783, "VASP's_error_percent": {"HSE06": 1, "r²SCAN": -4, "PBEsol": 1}}, "with pure p spin": {"all_electron_a_in_HSE06_MHz": -310, "VASP's_error_percent": {"HSE06": 6, "r²SCAN": 39, "PBEsol": 2}}, "VASP's_error_in_b_in_HSE06_percent": 3}}}, "about_the_shells": "No symmetry was imposed on the runs. The approximate point group has those of the crystal's operations that keep the nearby atoms within 0.07 Å (0.2 Å in a flexible network, if its bonds match), and the main spins and their couplings within 15%, in HSE06 or on a mesh if one was run. Spins and tensors are averaged over it, since the supercell and its k-point often have less symmetry than the defect. Where they split like nuclei by more than that, the group found is too low. A shell is the nuclei of one element that lie about as far from the defect's middle and whose principal values match within about 5% of the largest, by symmetry or by chance. Its values are their mean, and its place, neighbours and axis are those of one of them. Only the defect's own atoms, those with the most spin and the most strongly coupled are given, and none that lies nearly as close to the defect's image in the next cell. The values are for one frozen structure, whose spin can be gathered on fewer atoms than ESR finds. A real centre that hops or tunnels between like distortions shows their average, and one on another of the host's sites may differ.", "approximate_point_group": "Cs", "shells": [{"nucleus": "⁷⁷Se", "count": 1, "role": "the defect's own", "place_Å": "0.69 0.69 0.70", "from_the_nearest_atom_with_the_most_spin_Å": 3.97, "neighbours": "3 Ga at 2.47 to 2.48 Å", "spin_on_each_atom": {"HSE06": 0.006, "DD-PBE0": 0.007, "r²SCAN": 0.006, "PBEsol": 0.008, "PBEsol on the mesh": 0.007}, "spin_in_its_sphere_in_HSE06": {"p": 0.003}, "isotropic_a_MHz": {"HSE06": -1.54, "DD-PBE0": -1.96, "r²SCAN": 3.1, "PBEsol": -1.6, "PBEsol on the mesh": -2.73}, "axial_b_MHz": {"HSE06": 2.69, "DD-PBE0": 2.93, "r²SCAN": 2.77, "PBEsol": 3.19, "PBEsol on the mesh": 1.87}, "principal_values_in_HSE06_MHz": [-4.33, -4.14, 3.85], "axis_of_b_in_HSE06": "0.68 0.68 -0.26"}, {"nucleus": "⁷⁵As", "count": 1, "role": "the one with the most spin in HSE06", "place_Å": "-2.11 -2.12 0.68", "neighbours": "3 Ga at 2.44 to 2.45 Å", "spin_on_each_atom": {"HSE06": 0.549, "DD-PBE0": 0.446, "r²SCAN": 0.482, "PBEsol": 0.357, "PBEsol on the mesh": 0.332}, "spin_in_its_sphere_in_HSE06": {"s": 0.019, "p": 0.272, "d": -0.001}, "isotropic_a_MHz": {"HSE06": 323, "DD-PBE0": 246, "r²SCAN": 290, "PBEsol": 223, "PBEsol on the mesh": 207}, "axial_b_MHz": {"HSE06": 181, "DD-PBE0": 148, "r²SCAN": 161, "PBEsol": 117, "PBEsol on the mesh": 108}, "principal_values_in_HSE06_MHz": [685, 142, 142], "axis_of_b_in_HSE06": "-0.57 -0.57 0.59", "quadrupole_coupling_eQVzz/h_MHz": {"HSE06": 104, "DD-PBE0": 67.4, "r²SCAN": 74.2, "PBEsol": 38.5, "PBEsol on the mesh": 31.8}, "η_in_HSE06": 0.15}, {"nucleus": "⁷⁵As", "count": 2, "place_Å": "0.53 -1.98 -1.92", "from_the_nearest_atom_with_the_most_spin_Å": 3.72, "neighbours": "3 Ga at 2.42 to 2.45 Å", "spin_on_each_atom": {"HSE06": 0.04, "DD-PBE0": 0.047, "r²SCAN": 0.044, "PBEsol": 0.047, "PBEsol on the mesh": 0.057}, "spin_in_its_sphere_in_HSE06": {"s": 0.005, "p": 0.019}, "isotropic_a_MHz": {"HSE06": 111, "DD-PBE0": 100, "r²SCAN": 116, "PBEsol": 91.1, "PBEsol on the mesh": 107}, "axial_b_MHz": {"HSE06": 12.4, "DD-PBE0": 14.2, "r²SCAN": 13.8, "PBEsol": 14.0, "PBEsol on the mesh": 15.6}, "principal_values_in_HSE06_MHz": [136, 99.0, 97.5], "axis_of_b_in_HSE06": "-0.66 0.28 0.70", "quadrupole_coupling_eQVzz/h_MHz": {"HSE06": -48.2, "DD-PBE0": -42.9, "r²SCAN": -46.0, "PBEsol": -38.1, "PBEsol on the mesh": -37.3}, "η_in_HSE06": 0.24}, {"nucleus": "⁷⁵As", "count": 2, "place_Å": "-4.92 -2.10 3.52", "from_the_nearest_atom_with_the_most_spin_Å": 4.0, "neighbours": "4 Ga at 2.45 to 2.47 Å", "spin_on_each_atom": {"HSE06": 0.045, "DD-PBE0": 0.045, "r²SCAN": 0.045, "PBEsol": 0.042, "PBEsol on the mesh": 0.038}, "spin_in_its_sphere_in_HSE06": {"s": 0.002, "p": 0.025}, "isotropic_a_MHz": {"HSE06": 29.0, "DD-PBE0": 22.2, "r²SCAN": 32.2, "PBEsol": 22.9, "PBEsol on the mesh": 21.7}, "axial_b_MHz": {"HSE06": 17.7, "DD-PBE0": 17.3, "r²SCAN": 17.9, "PBEsol": 15.9, "PBEsol on the mesh": 14.3}, "principal_values_in_HSE06_MHz": [64.4, 11.8, 10.8], "axis_of_b_in_HSE06": "0.65 0.40 -0.64", "quadrupole_coupling_eQVzz/h_MHz": {"HSE06": 12.6, "DD-PBE0": 11.2, "r²SCAN": 11.2, "PBEsol": 9.19, "PBEsol on the mesh": 7.91}, "η_in_HSE06": 0.42}, {"nucleus": "⁶⁹Ga", "count": 1, "place_Å": "-3.52 -3.52 -0.74", "from_the_nearest_atom_with_the_most_spin_Å": 2.44, "neighbours": "4 As at 2.44 to 2.47 Å", "spin_on_each_atom": {"HSE06": 0.011, "DD-PBE0": 0.012, "r²SCAN": 0.009, "PBEsol": 0.013, "PBEsol on the mesh": 0.011}, "spin_in_its_sphere_in_HSE06": {"s": -0.003, "d": 0.008}, "isotropic_a_MHz": {"HSE06": -53.1, "DD-PBE0": -38.4, "r²SCAN": -39.3, "PBEsol": -22.7, "PBEsol on the mesh": -21.4}, "axial_b_MHz": {"HSE06": 3.22, "DD-PBE0": 2.93, "r²SCAN": 2.72, "PBEsol": 2.59, "PBEsol on the mesh": 2.15}, "principal_values_in_HSE06_MHz": [-58.1, -54.5, -46.7], "axis_of_b_in_HSE06": "0.63 0.63 0.45"}, {"nucleus": "⁷⁵As", "count": 1, "place_Å": "-4.93 -4.94 0.71", "from_the_nearest_atom_with_the_most_spin_Å": 3.99, "neighbours": "4 Ga at 2.45 to 2.47 Å", "spin_on_each_atom": {"HSE06": 0.042, "DD-PBE0": 0.042, "r²SCAN": 0.043, "PBEsol": 0.04, "PBEsol on the mesh": 0.035}, "spin_in_its_sphere_in_HSE06": {"s": 0.001, "p": 0.024}, "isotropic_a_MHz": {"HSE06": 23.7, "DD-PBE0": 17.8, "r²SCAN": 27.0, "PBEsol": 19.1, "PBEsol on the mesh": 18.5}, "axial_b_MHz": {"HSE06": 16.8, "DD-PBE0": 16.6, "r²SCAN": 17.1, "PBEsol": 15.5, "PBEsol on the mesh": 13.2}, "principal_values_in_HSE06_MHz": [57.3, 7.41, 6.33], "axis_of_b_in_HSE06": "0.65 0.65 -0.39", "quadrupole_coupling_eQVzz/h_MHz": {"HSE06": 7.37, "DD-PBE0": 5.56, "r²SCAN": 5.83, "PBEsol": 3.09, "PBEsol on the mesh": 2.83}, "η_in_HSE06": 0.4}, {"nucleus": "⁶⁹Ga", "count": 2, "place_Å": "-0.79 2.03 -3.44", "from_the_nearest_atom_with_the_most_spin_Å": 6.0, "neighbours": "4 As at 2.44 to 2.49 Å", "spin_on_each_atom": {"HSE06": 0.017, "DD-PBE0": 0.018, "r²SCAN": 0.018, "PBEsol": 0.018, "PBEsol on the mesh": 0.016}, "spin_in_its_sphere_in_HSE06": {"s": 0.003, "p": 0.012, "d": 0.002}, "isotropic_a_MHz": {"HSE06": 44.7, "DD-PBE0": 40.0, "r²SCAN": 43.9, "PBEsol": 38.3, "PBEsol on the mesh": 36.8}, "axial_b_MHz": {"HSE06": 5.31, "DD-PBE0": 5.59, "r²SCAN": 5.83, "PBEsol": 5.31, "PBEsol on the mesh": 4.74}, "principal_values_in_HSE06_MHz": [55.3, 39.6, 39.2], "axis_of_b_in_HSE06": "0.63 0.56 -0.55"}, {"nucleus": "⁶⁹Ga", "count": 2, "place_Å": "-0.68 -3.51 2.08", "from_the_nearest_atom_with_the_most_spin_Å": 2.45, "neighbours": "4 As at 2.45 to 2.48 Å", "spin_on_each_atom": {"HSE06": 0.018, "DD-PBE0": 0.018, "r²SCAN": 0.015, "PBEsol": 0.018, "PBEsol on the mesh": 0.018}, "spin_in_its_sphere_in_HSE06": {"s": -0.003, "p": 0.005, "d": 0.009}, "isotropic_a_MHz": {"HSE06": -39.2, "DD-PBE0": -25.3, "r²SCAN": -26.9, "PBEsol": -10.4, "PBEsol on the mesh": -10.4}, "axial_b_MHz": {"HSE06": 5.1, "DD-PBE0": 4.63, "r²SCAN": 4.52, "PBEsol": 4.03, "PBEsol on the mesh": 4.03}, "principal_values_in_HSE06_MHz": [-46.2, -42.5, -29.0], "axis_of_b_in_HSE06": "0.57 -0.57 0.60"}], "agreement_between_methods": {"about": "Each is against HSE06. The overlap is 1 − Σ|s − s′|/Σ(|s| + |s′|) over all atoms, and is 1 where their spins are the same. The counts and the mean are over the shells above that have a principal value of 5 MHz or more in HSE06, and the mean is of the changes' sizes, in the principal value whose axis lies nearest to that of HSE06's largest.", "DD-PBE0": {"overlap_of_the_atoms'_spins": 0.9, "shells_with_the_same_sign_of_a": "7 of 7", "same_strongest_shell": true, "mean_change_in_the_largest_principal_value_percent": 17}, "r²SCAN": {"overlap_of_the_atoms'_spins": 0.93, "shells_with_the_same_sign_of_a": "7 of 7", "same_strongest_shell": true, "mean_change_in_the_largest_principal_value_percent": 12}, "PBEsol": {"overlap_of_the_atoms'_spins": 0.8, "shells_with_the_same_sign_of_a": "7 of 7", "same_strongest_shell": true, "mean_change_in_the_largest_principal_value_percent": 30}}, "host_crystal": {"space_group": "F-43m", "primitive_cell_Å": ["2.8340 -2.8341 0.0000", "-2.8340 0.0000 -2.8340", "2.8340 2.8341 0.0000"], "supercell_matrix": [[3, 6, 3], [3, 0, 3], [3, 0, -3]], "nearest_image_Å": 17}, "run_times": ["a rough start in PBEsol or PBEsol+U, an HSE06 relaxation, and the couplings in HSE06 and then in the three other methods, and in PBEsol on a mesh, in VASP (215 atoms): 5,069 s on 32 vCPUs (Intel Xeon)."]}